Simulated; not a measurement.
{"formula": "RbBiTe2", "space_group": "R-3m", "property": "relaxed structure and formation energy", "method": {"name": "r²SCAN+rVV10", "program": "dft", "known_error": "On compounds with a large volume per atom in our tests, it missed measured formation enthalpies by 0.06 eV per atom and volumes by 1.7% on average. Its competing phases and elements may have used any of our builds. Put on one zero, their energies agreed within 0.13 meV per atom in nine of ten, but about one magnetic run in fifty ended in another state."}, "notes": ["A learned potential took the relaxation's first steps, and DFT finished it. No distortion of lower symmetry was looked for, except any that an order of spins or orbitals brings, so the crystal may be unstable against one.", "The values with spin–orbit coupling rest on a further run, with no atom moved. All the others leave it out. In our tests on four compounds of Pb, formation energies lay 0.12 eV per atom below measured enthalpies on average without the coupling, and 0.03 below with it.", "The hull is built from a list of measured and predicted phases of these elements, in the same method. Most of those were relaxed by a learned potential and then loosely by DFT, which in a few left the potential's cell as it was.", "Without spin–orbit coupling, which lowers free atoms of Tl, Pb, Bi and Po, the cohesive energy is too high.", "The formation energy is relative to bcc Rb, rhombohedral Bi and trigonal Te.", "Our list of phases has no other structure of this formula, so none was compared.", "Without spin–orbit coupling, the gap in r²SCAN+rVV10 of a compound of Pb, Bi or Po can be far wider than the real one, as it is in PbTe and Bi₂Te₃.", "With spin–orbit coupling a gap in r²SCAN+rVV10 is usually too narrow, so it needn't be nearer the real one than the gap without."], "structure": {"cell": {"a": 4.558, "c": 25.507}, "sites": [["Rb", "3a", 0, 0, 0], ["Bi", "3b", 0, 0, 0.5], ["Te", "6c", 0, 0, 0.2352]], "relaxed_in": "r²SCAN+rVV10", "before_relaxation": {"source": "a calculated one, made by putting other elements into a structure from the Materials Project or the Crystallography Open Database and relaxing it with the learned potential PET-OMat", "space_group": "R-3m", "cell": {"a": 4.625, "c": 25.822}, "sites": [["Rb", "3a", 0, 0, 0], ["Bi", "3b", 0, 0, 0.5], ["Te", "6c", 0, 0, 0.2344]]}}, "values": {"formation_energy_eV_per_atom": -0.727, "energy_above_hull_meV_per_atom": 0, "cohesive_energy_eV_per_atom": 2.82, "band_gap_eV": 1.38, "gap_is_direct": false, "least_direct_gap_eV": 1.62, "density_g_per_cm3": 5.97, "volume_Å3_per_atom": 38.25, "magnetic_order": "none", "formation_energy_with_spin_orbit_eV_per_atom": -0.663, "band_gap_with_spin_orbit_eV": 0.68, "least_direct_gap_with_spin_orbit_eV": 0.79, "dimensions_of_bonding": 3, "is_polar": false, "nearest_neighbours_Å": {"Bi–Te": 3.16, "Rb–Te": 3.63}, "neighbours": {"Rb": "6 Te at 3.63 Å [RbTe₆ octahedron, angles 78 to 102°]", "Bi": "6 Te at 3.16 Å [BiTe₆ octahedron]", "Te": "3 Bi at 3.16 Å and 3 Rb at 3.63 Å"}, "lowest_mixture_of_other_formulas": [{"formula": "Rb2Bi4Te7", "space_group": "P2_1/m", "share_of_atoms": 0.65, "formation_energy_eV_per_atom": -0.548, "structure_is_by_analogy": true}, {"formula": "Rb3BiTe3", "space_group": "P2_13", "share_of_atoms": 0.35, "formation_energy_eV_per_atom": -0.95, "structure_is_by_analogy": true}], "energy_above_that_mixture_meV_per_atom": -38}, "notes_on_the_results": {"notes": ["Through its 6 Te, Bi shares edges with 6 Bi. That count leaves out Rb.", "The relaxed crystal is itself among the listed phases, one built by analogy with a form of NaBiTe₂.", "No moments survive from a start with parallel spins.", "The band gap is indirect, from a point near k = (0.09, 0.11, 0.11) to the zone-boundary point k = (0, 0, 1.5). The least direct gap lies at the zone-boundary point k = (0, 0, 1.5). Here k is in the reciprocal axes of the conventional cell."]}, "run_times": {"relaxation_and_ground_state": ["The learned potential PET-MAD, first guess at the structure, which DFT may not use (4 atoms): 13 s on 4 vCPUs (AMD EPYC).", "r²SCAN+rVV10 single point, 2 runs (4 atoms): 3 s (49 k-points) and 4 s (64 k-points, spin-polarised) on 4 vCPUs.", "r²SCAN+rVV10 relaxation, 2 runs (4 atoms): 5 s (64 k-points, 5 steps) and 7 s (256 k-points, 4 steps) on 4 vCPUs (AMD EPYC).", "r²SCAN+rVV10 single point with band energies, 5 runs (4 atoms, 64 k-points): from 4 s (bands at 26 k-points) to 25 s (bands at 49 k-points) on 4 vCPUs, summing to 43 s.", "r²SCAN+rVV10+SOC single point with band energies, 2 runs (4 atoms, 49 k-points): 6 s (bands at 10 k-points) and 8 s (with a search for the band edges over many further k-points) on 4 vCPUs (AMD EPYC).", "Together these used 5.9 vCPU-minutes."]}}